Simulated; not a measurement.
{"formula": "W2C", "space_group": "P-31m", "property": "dilute substitutional solute", "of": {"solute": "Sr", "on_the_site_of": "W"}, "method": {"name": "r²SCAN supercell, relaxed in a fixed cell and corrected for its strain", "program": "dft", "known_error": "In pure non-magnetic metals, plain r²SCAN missed 22 measured heats of solution by 0.13 eV on average and up to 0.5, 32 changes of volume by 0.6 Å³ and up to 3.8, with transition metals' the worst, and 18 bindings with a vacancy by 0.07 eV and up to 0.2, and all three heats at saturation were 0.3 to 0.7 eV too high; no compound was checked."}, "notes": ["One atom of Sr took the place of one of W in a supercell of 72 atoms that repeats every 9.5 Å, and the atoms were relaxed in the fixed cell.", "The values leave out spin–orbit coupling."], "caution": "The crystal's structure or ground state is in some doubt; see the notes after the results.", "structure": {"cell": {"a": 5.226, "c": 4.744}, "sites": [["W", "6k", 0.3321, 0, 0.2476], ["C", "1a", 0, 0, 0], ["C", "2d", "1/3", "2/3", 0.5]], "relaxed_in": "r²SCAN", "starting_structure": "a calculated one from the Open Quantum Materials Database"}, "values": {"replaces": "W", "heat_of_solution_from_its_element_eV": 3.54, "chemical_potential_of_the_replaced_atom_for_that_heat_from_its_element_eV": 0.0, "heat_of_solution_at_saturation_eV": 3.54, "change_of_volume_Å3_per_solute_atom": 11.2}, "ground_state": {"method": "r²SCAN", "program": "dft", "energy_above_hull_meV_per_atom": 127, "magnetic_order": "none"}, "notes_on_the_results": {"notes": ["Its heat of solution on W is 3.54 eV, counted from fcc Sr (space group Fm-3m, ferromagnetic in r²SCAN, unlike the real metal; the moments lower that metal by about 8 meV per Sr atom). By these energies the host lies above a mixture of other phases, and so can't grow in equilibrium. The conditions that those would set stand in for its growth, with a chemical potential, counted from the element at 0 K, of 0.00 eV for W. None of the compounds of Sr that were calculated would form first in that growth, so the heat at saturation is the same. The higher the heat at saturation, the less dissolves there. The other elements' sites weren't calculated, and may be cheaper. The host lies 127 meV per atom above its competing phases of other formulas, and is taken as level with them for the chemical potentials, which is a convention: setting them by the host and some of those phases could move a heat by many times that much.", "Relaxing moves the nearest atoms: 3 C by 0.19 Å outwards on average. The Sr ends 0.10 Å off the site, and as nearest neighbours has 3 C at 2.30 to 2.33 Å. By the cell's stress and the host's bulk modulus, each atom of Sr would swell the crystal by 11.2 Å³, or 90% of a mean atom's volume. For the fixed cell's strain, 0.10 eV has been taken off its energy there. For a large misfit, larger cells changed the heats by up to 0.2 eV in our three tests, and may change them by more. This state has no moments, and no run started with one on the solute.", "No site between the atoms was calculated. The cell was relaxed again after the Sr had been pushed 0.3 Å off its place, so that no symmetry could hold it. That gained no more than 0.02 eV. A lower form may still have been missed. Zero-point motion and the entropy of vibrations are left out.", "The remaining notes are on the crystal's structure and ground state.", "Another structure of this formula, one from the Materials Project in space group Pbcn, lies 16 meV per atom below the crystal."]}, "run_times": {"this_property": ["Choice of a supercell: 2 s on 16 vCPUs (AMD EPYC).", "r²SCAN single point (9 atoms, 1,536 k-points): 30 s on 4 vCPUs (AMD EPYC).", "r²SCAN single point (9 atoms, 1,536 k-points): 3 s on one H100 GPU.", "r²SCAN single point, 3 runs: from 7 s (9 atoms, 1,536 k-points) to 5.2 min (72 atoms, 192 k-points) on 16 vCPUs (AMD EPYC), summing to 6.9 min.", "r²SCAN relaxation in a fixed cell, 3 runs (72 atoms, 3×3×3 k-mesh): from 91 s to 2.9 min (both of those: 7 steps) on 16 vCPUs (AMD EPYC), summing to 6.2 min.", "Together these used 3.5 vCPU-hours and 3 s of an H100.", "Its runs, timed or not, include those on the perfect crystal, but not any shared ones behind its elements' energies and its competing phases."]}}